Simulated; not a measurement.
{"material": "amorphous SiO₂/largely crystalline HfO₂ with an oxide layer of 75% V and 25% Sr", "family": "dipole layers between amorphous silica and largely crystalline hafnia", "design": {"dopant": "V", "codopant": "Sr", "share": 25}, "added_cations_1e14_per_cm2": {"Sr": 1.81, "V": 5.44}, "method": "Learned potentials made this structure. NEP89 quenched the two films, and PET-MAD relaxed them, and then, with every mass set to 25 u, melted the middle of the stack at 5000 K, held it at 3200 K for 4.5 ps, cooled it to 1400 K in 9 ps and then to 100 K, and relaxed it. r²SCAN at 500 eV (PAW, Γ point, dipole correction) then relaxed it for up to 12 steps, towards 0.12 eV/Å. Atoms tagged 0 stayed where the potentials put them, and those tagged 2 moved as one body. The undoped stacks' and crystalline oxides' values were calculated beforehand in the DFT code, with the same PAW files. A threshold shift is the vacuum step of a blank, which is the same stack with a layer of HfO₂, less this stack's.", "check_against_measurements": "This method missed its check: for six elements, differences between mean shifts were 0.32 V off, where 0.25 was allowed and predicting no change gives 0.44. That supports a large change's direction, and not its size. The other quantities are unchecked. Measured with Sr alone, in other stacks: the most negative of five caps of unknown dose (Kirsch et al., Applied Physics Letters, 2008), whose shifts were 0.25 to 0.6 V in size (Sivasubramani et al., VLSI Symposium 2007). No measured shift was compared for V.", "limits": "There is no silicon channel, gate metal or fixed charge, and the layer was put at the interface by hand. The potentials have no explicit long-range electrostatics. PET-MAD's energies favour large dipoles more than r²SCAN's do, so it probably exaggerates differences between layers. The slab's free faces can set its gap. The melt's height is fixed by an assumed volume for each oxide, which the added thickness mostly repeats.", "note": "This is one small glass. Its step scatters from glass to glass by 0.6 to 1.2 V, depending on the layer, so only the mean of many is a prediction. A state's shares are as the DFT code divides it among the atoms, and another division would give other shares.", "zero_of_the_shifts": "The blank only adds HfO₂ to HfO₂, which should shift nothing, yet its vacuum step lies 0.26 ± 0.05 V from that of the stack with no layer, for an unknown cause. So the zero of these shifts is unsure by about that much, and those from the blank were mostly more negative than the measured ones.", "threshold_shift_of_all_cells_V": {"mean": -0.378, "standard_error": 0.071, "cells": 126, "mean_from_the_stack_with_no_layer": -0.111}, "r2SCAN": {"vacuum_step_hafnia_less_silica_eV": -0.381, "slab_gap_eV": 2.384, "highest_filled_state_shares": {"O": 0.95, "Si": 0.0, "Hf": 0.05, "V": 0.0, "Sr": 0.0}, "lowest_empty_state_shares": {"O": 0.27, "Si": 0.01, "Hf": 0.01, "V": 0.71, "Sr": 0.0}, "threshold_shift_V": -0.073, "largest_force_left_eV_per_angstrom": 0.103, "dopants": {"Sr": {"effective_coordination_number": 6.26, "oxygen_bond_angstrom": 2.549, "share_of_its_oxygens_on_Si": 0.14, "share_of_its_oxygens_on_Hf": 0.57}, "V": {"effective_coordination_number": 3.83, "oxygen_bond_angstrom": 1.714, "share_of_its_oxygens_on_Si": 0.18, "share_of_its_oxygens_on_Hf": 0.55}}, "Si_O_Si_bridges": 46, "oxygens_on_one_Si": 4, "O_O_bonds": 0}, "structure_from_the_learned_potentials": {"cell_angstrom": [10.5, 10.5, 30.0], "elements": "O O Si Si Si O O O Si O O Si O O Si O Si O Si Si O O O O O Si O Si O O O O Si O Si Si O O Si O O O O Si O O O O O O Si O O Si O O O O O O Si O Si O Si Si O O O Si Si O O O O O O O Hf O O Hf O Hf O Hf Hf O Hf O Hf Hf O O Hf O O O Hf O O O O O O Hf O O Hf O O Hf O O Hf O Hf O Hf O Hf Hf Hf O Hf O Hf O O O Hf O O O O O O O O O Hf O O Hf O O O V Sr O O V O V O O O O O O O O O V Sr O V V O", "tags": "1110001110011001101110100001111000000010001001111010111100111110101110002211112111212211122112112221222112211121111121111221221112121211221111121111111111111111111111111", "positions_angstrom": [[5.689, 0.339, 11.119], [9.317, 1.036, 10.504], [10.279, 5.054, 10.619], [5.177, 0.056, 6.885], [10.236, 8.836, 7.271], [8.065, 0.122, 8.584], [3.29, 3.769, 12.225], [2.299, 0.259, 10.489], [7.006, 2.945, 13.46], [1.141, 4.42, 7.664], [4.697, 5.555, 5.704], [1.855, 3.267, 11.676], [9.275, 3.762, 10.195], [2.021, 5.082, 5.3], [1.091, 3.98, 6.098], [1.022, 9.744, 12.581], [4.833, 9.969, 12.183], [6.965, 6.523, 6.848], [9.105, 10.089, 9.719], [4.846, 5.122, 9.432], [0.829, 5.821, 9.564], [5.476, 10.496, 8.448], [8.001, 6.904, 9.19], [4.266, 1.364, 6.486], [8.49, 2.088, 6.855], [3.159, 6.142, 5.83], [2.283, 10.496, 5.514], [5.676, 1.097, 9.677], [0.729, 4.41, 11.778], [1.88, 2.776, 10.108], [5.073, 6.693, 9.769], [9.384, 10.019, 6.475], [2.674, 8.983, 6.028], [4.204, 9.258, 6.606], [2.622, 1.268, 6.498], [8.585, 3.684, 6.512], [8.774, 4.814, 7.692], [2.877, 6.382, 7.417], [2.674, 1.501, 9.509], [6.706, 0.15, 6.279], [2.934, 7.616, 5.146], [1.292, 8.655, 6.86], [1.476, 1.889, 12.475], [8.154, 0.487, 7.006], [1.854, 2.555, 5.92], [8.6, 8.954, 10.772], [3.254, 4.867, 9.38], [5.624, 9.664, 13.552], [5.396, 4.268, 10.691], [9.471, 7.399, 7.078], [4.722, 4.504, 12.162], [7.084, 4.106, 5.921], [6.882, 7.234, 11.58], [8.383, 2.423, 10.61], [6.976, 2.122, 9.754], [4.494, 8.566, 11.486], [10.009, 3.853, 5.665], [5.543, 4.683, 8.068], [3.507, 0.243, 12.748], [9.375, 6.278, 11.24], [8.256, 7.35, 10.723], [4.577, 6.11, 12.32], [2.014, 0.413, 12.075], [2.164, 1.002, 8.058], [5.278, 7.173, 11.311], [2.068, 5.464, 8.481], [4.636, 3.545, 19.815], [4.253, 1.899, 9.569], [5.782, 3.969, 13.24], [8.352, 6.4, 7.71], [6.032, 5.204, 6.594], [10.206, 9.215, 8.852], [9.432, 3.225, 23.209], [1.926, 10.085, 22.59], [1.971, 1.617, 21.142], [2.008, 8.959, 17.521], [9.544, 6.316, 19.641], [0.229, 8.406, 20.656], [3.369, 8.486, 23.039], [8.633, 1.022, 14.766], [7.526, 4.994, 18.298], [6.014, 6.616, 17.657], [10.01, 8.569, 24.854], [5.67, 3.505, 21.589], [1.957, 1.49, 24.515], [3.138, 1.449, 22.852], [3.414, 1.631, 19.44], [5.081, 5.543, 21.961], [8.65, 8.818, 16.278], [4.186, 3.267, 23.005], [8.743, 1.306, 23.004], [0.737, 10.391, 20.917], [10.01, 10.326, 19.311], [6.867, 4.641, 23.75], [6.071, 10.458, 21.813], [2.405, 4.984, 20.948], [9.823, 6.919, 22.968], [7.269, 7.632, 24.78], [5.994, 6.505, 23.829], [6.513, 10.241, 16.055], [9.937, 10.06, 22.714], [1.561, 3.441, 22.716], [2.038, 8.537, 24.669], [6.92, 1.938, 22.259], [7.902, 3.516, 14.724], [0.683, 6.812, 24.429], [1.78, 6.701, 22.73], [2.117, 3.193, 19.225], [6.029, 7.33, 20.875], [4.603, 1.396, 21.169], [1.949, 4.916, 24.738], [9.0, 8.399, 19.432], [2.066, 6.695, 18.997], [7.0, 0.836, 19.84], [6.004, 10.048, 18.347], [4.632, 5.26, 17.319], [8.776, 5.129, 22.97], [7.159, 7.42, 19.196], [0.82, 3.304, 20.763], [2.088, 1.237, 17.534], [1.018, 6.559, 20.814], [3.08, 5.062, 23.03], [0.569, 3.274, 24.41], [7.575, 4.458, 20.944], [8.439, 8.428, 23.375], [9.952, 1.308, 24.697], [3.318, 8.39, 19.166], [10.292, 4.921, 21.419], [9.845, 1.595, 21.107], [7.436, 10.222, 23.373], [3.374, 4.936, 18.851], [9.973, 5.099, 24.75], [1.121, 5.068, 14.793], [5.453, 8.277, 22.592], [7.471, 6.737, 22.322], [2.999, 7.976, 21.136], [3.998, 6.652, 24.09], [4.364, 10.41, 23.277], [4.689, 6.598, 19.484], [7.991, 9.776, 18.062], [8.727, 1.318, 19.071], [4.716, 0.99, 18.009], [10.468, 2.841, 15.872], [0.744, 10.158, 24.303], [2.005, 4.637, 17.216], [7.24, 7.43, 16.332], [9.709, 7.855, 17.618], [1.556, 3.823, 15.748], [1.156, 6.817, 16.566], [2.531, 10.216, 19.741], [7.718, 8.967, 21.166], [1.24, 9.022, 14.205], [6.27, 1.578, 13.935], [8.839, 2.375, 15.713], [4.882, 8.458, 17.698], [8.099, 9.212, 14.211], [7.924, 2.683, 12.153], [10.161, 0.024, 16.735], [10.397, 8.391, 15.034], [2.84, 3.007, 15.102], [5.223, 9.279, 20.138], [8.14, 2.074, 17.258], [1.926, 10.381, 15.17], [1.331, 10.415, 16.875], [4.143, 1.132, 15.442], [2.344, 7.871, 14.294], [6.975, 10.397, 14.448], [8.588, 4.825, 19.549], [9.57, 3.354, 19.284]]}, "structure_after_r2SCAN": {"cell_angstrom": [10.5, 10.5, 30.0], "elements": "O O Si Si Si O O O Si O O Si O O Si O Si O Si Si O O O O O Si O Si O O O O Si O Si Si O O Si O O O O Si O O O O O O Si O O Si O O O O O O Si O Si O Si Si O O O Si Si O O O O O O O Hf O O Hf O Hf O Hf Hf O Hf O Hf Hf O O Hf O O O Hf O O O O O O Hf O O Hf O O Hf O O Hf O Hf O Hf O Hf Hf Hf O Hf O Hf O O O Hf O O O O O O O O O Hf O O Hf O O O V Sr O O V O V O O O O O O O O O V Sr O V V O", "tags": "1110001110011001101110100001111000000010001001111010111100111110101110002211112111212211122112112221222112211121111121111221221112121211221111121111111111111111111111111", "positions_angstrom": [[5.797, 0.255, 11.1], [9.353, 0.997, 10.502], [10.336, 5.001, 10.647], [5.177, 0.056, 6.885], [10.236, 8.836, 7.271], [8.065, 0.122, 8.584], [3.363, 3.694, 12.252], [2.421, 0.199, 10.514], [7.141, 2.787, 13.532], [1.141, 4.42, 7.664], [4.697, 5.555, 5.704], [1.926, 3.189, 11.707], [9.315, 3.727, 10.214], [2.021, 5.082, 5.3], [1.091, 3.98, 6.098], [1.278, 9.618, 12.643], [5.016, 9.885, 12.22], [6.965, 6.523, 6.848], [9.102, 10.067, 9.72], [4.852, 5.068, 9.456], [0.858, 5.796, 9.586], [5.476, 10.496, 8.448], [8.032, 6.876, 9.202], [4.266, 1.364, 6.486], [8.49, 2.088, 6.855], [3.159, 6.142, 5.83], [2.283, 10.496, 5.514], [5.723, 1.069, 9.694], [0.792, 4.336, 11.794], [1.922, 2.715, 10.134], [5.095, 6.621, 9.841], [9.384, 10.019, 6.475], [2.674, 8.983, 6.028], [4.204, 9.258, 6.606], [2.622, 1.268, 6.498], [8.585, 3.684, 6.512], [8.774, 4.814, 7.692], [2.877, 6.382, 7.417], [2.721, 1.451, 9.524], [6.706, 0.15, 6.279], [2.934, 7.616, 5.146], [1.292, 8.655, 6.86], [1.597, 1.792, 12.502], [8.154, 0.487, 7.006], [1.854, 2.555, 5.92], [8.614, 8.918, 10.767], [3.259, 4.83, 9.355], [5.888, 9.527, 13.529], [5.421, 4.19, 10.694], [9.471, 7.399, 7.078], [4.821, 4.38, 12.205], [7.084, 4.106, 5.921], [6.962, 7.143, 11.611], [8.432, 2.386, 10.636], [7.015, 2.105, 9.789], [4.604, 8.479, 11.566], [10.009, 3.853, 5.665], [5.543, 4.683, 8.068], [3.706, 0.19, 12.773], [9.44, 6.24, 11.251], [8.312, 7.302, 10.735], [4.714, 5.986, 12.404], [2.2, 0.333, 12.119], [2.164, 1.002, 8.058], [5.358, 7.07, 11.383], [2.068, 5.464, 8.481], [5.037, 3.203, 19.898], [4.297, 1.869, 9.59], [5.882, 3.772, 13.256], [8.352, 6.4, 7.71], [6.032, 5.204, 6.594], [10.206, 9.215, 8.852], [9.855, 2.867, 23.264], [2.35, 9.728, 22.645], [2.387, 1.275, 21.2], [2.382, 8.651, 17.582], [9.96, 5.975, 19.682], [0.65, 8.051, 20.699], [3.792, 8.128, 23.093], [8.883, 0.795, 14.832], [7.948, 4.656, 18.356], [6.397, 6.303, 17.703], [10.434, 8.211, 24.908], [6.101, 3.144, 21.662], [2.38, 1.133, 24.57], [3.561, 1.091, 22.907], [3.828, 1.299, 19.529], [5.511, 5.195, 22.013], [8.995, 8.529, 16.311], [4.609, 2.91, 23.059], [9.167, 0.948, 23.059], [1.145, 10.033, 20.975], [10.393, 9.968, 19.384], [7.291, 4.284, 23.804], [6.486, 10.098, 21.886], [2.813, 4.64, 20.986], [10.246, 6.561, 23.022], [7.693, 7.274, 24.835], [6.417, 6.148, 23.883], [6.802, 9.982, 16.083], [10.36, 9.703, 22.768], [1.985, 3.083, 22.77], [2.461, 8.179, 24.723], [7.333, 1.578, 22.327], [8.072, 3.308, 14.795], [1.107, 6.454, 24.483], [2.204, 6.343, 22.785], [2.519, 2.843, 19.259], [6.433, 6.971, 20.93], [5.021, 1.04, 21.236], [2.373, 4.558, 24.793], [9.402, 8.052, 19.478], [2.472, 6.357, 19.039], [7.421, 0.509, 19.886], [6.392, 9.715, 18.425], [5.044, 4.903, 17.375], [9.2, 4.771, 23.024], [7.556, 7.078, 19.236], [1.23, 2.948, 20.818], [2.502, 0.914, 17.551], [1.423, 6.203, 20.876], [3.504, 4.704, 23.084], [0.992, 2.916, 24.464], [7.999, 4.1, 20.993], [8.863, 8.071, 23.43], [10.376, 0.951, 24.751], [3.71, 8.053, 19.23], [10.702, 4.565, 21.466], [10.268, 1.248, 21.156], [7.86, 9.864, 23.427], [3.782, 4.601, 18.904], [10.396, 4.742, 24.804], [1.438, 4.807, 14.836], [5.877, 7.919, 22.646], [7.896, 6.39, 22.371], [3.428, 7.632, 21.196], [4.422, 6.294, 24.145], [4.788, 10.052, 23.331], [5.09, 6.253, 19.532], [8.368, 9.467, 18.085], [9.131, 0.971, 19.095], [5.112, 0.658, 18.096], [10.698, 2.629, 15.922], [1.168, 9.801, 24.357], [2.371, 4.322, 17.241], [7.606, 7.144, 16.374], [10.077, 7.56, 17.629], [1.838, 3.543, 15.787], [1.546, 6.54, 16.599], [2.933, 9.876, 19.799], [8.134, 8.626, 21.201], [1.56, 8.783, 14.208], [6.502, 1.38, 14.01], [9.067, 2.172, 15.768], [5.262, 8.125, 17.76], [8.373, 8.972, 14.241], [8.036, 2.604, 12.196], [10.53, -0.212, 16.831], [10.74, 8.155, 15.077], [3.062, 2.677, 15.089], [5.638, 8.933, 20.201], [8.445, 1.8, 17.317], [2.295, 10.069, 15.224], [1.699, 10.103, 16.927], [4.461, 0.897, 15.572], [2.652, 7.615, 14.221], [7.27, 10.176, 14.484], [9.01, 4.475, 19.598], [9.985, 3.009, 19.319]]}, "run_times": ["melt and quench of 2 cells with the learned potential PET-MAD, 64 runs (169 atoms): 2,301 to 7,429 s each on 4 vCPUs (AMD EPYC, Intel Xeon).", "r²SCAN relaxation, 128 runs (169 atoms): 111 to 795 s each on 16 vCPUs (AMD EPYC, Intel Xeon).", "HSE06 single point, 4 runs (169 atoms): 723 to 1,147 s each on 16 vCPUs (AMD EPYC, Intel Xeon)."]}